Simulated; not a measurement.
{"formula": "TaNbNi4Ir2", "space_group": "Amm2", "property": "optical response and colour of a metal", "method": {"name": "r²SCAN", "program": "dft", "known_error": "In our tests on 21 metals, its reflectance near 633 nm missed the measured one by 4 percentage points in the median, but by 19 to 28 in copper, TiN and AuAl₂, and in an earlier test by 38 in VN."}, "notes": ["The spectrum is that of independent particles, without local fields or spin–orbit coupling. The free electrons' damping isn't calculated, but taken as 0.1 eV. The transitions between bands are smeared by 0.1 eV, and their lifetimes, which would smooth peaks and dips, are left out.", "A reflectance is a flat surface's at normal incidence, and the colour is that of its mirror reflection in daylight. They and ε are means over polarisations. The film is free-standing and has that mean ε, and the sunlight is AM1.5G. The sphere is far smaller than the wavelength, and a value for a range is a mean over photon energy.", "The lowest plasmon is taken as the first energy at which ε₁ rises through zero with an ε₂ under 2, or under 5 if that zero is sharp. The strongest peak of energy loss can lie far higher. Over 8 eV ε₁ often grazes zero, so the plasmon can be many eV wide, and another zero could have counted. Its energy hasn't been tested against measurement."], "values": {"unscreened_plasma_energy_of_free_electrons_eV": 2.24, "least_unscreened_plasma_energy_over_polarisations_eV": 1.72, "polarisation_of_plasmon_and_onset": "along b", "lowest_plasmon_eV": 15.13, "interband_onset_eV": null, "reflectance_percent": {"450 nm": 59, "550 nm": 60, "633 nm": 58, "650 nm": 58}, "permittivity_at_633_nm": {"ε1": 13, "ε2": 34}, "interband_ε2": {"0.5 eV": 51, "0.75 eV": 43, "1 eV": 44, "1.25 eV": 38, "1.5 eV": 39, "2 eV": 34, "3 eV": 29, "5 eV": 11}, "colour_CIELAB": {"L*": 82, "a*": -1, "b*": 1, "C*": 1}, "sunlight_absorbed_by_an_opaque_piece_percent": 40, "daylight_through_a_10_nm_film_percent": 11, "width_of_hyperbolic_range_eV": 0.0, "absorption_of_a_small_sphere_in_water_um2_per_um3": {"400 to 700 nm": 7.6, "700 to 1350 nm": 2.7}, "mean_interband_ε2_from_800_to_2500_nm": 42}, "structure": {"cell": {"a": 4.263, "b": 5.408, "c": 9.107}, "sites": [["Ta", "2a", 0, 0, 0], ["Nb", "2b", 0.5, 0, 0.3288], ["Ni", "2a", 0, 0, 0.4992], ["Ni", "2b", 0.5, 0, 0.8259], ["Ni", "4e", 0.5, 0.2392, 0.5759], ["Ir", "4d", 0, 0.2403, 0.743]], "relaxed_in": "r²SCAN", "starting_structure": "a calculated one, made by putting other elements into a structure from the Materials Project or the Crystallography Open Database and relaxing it with the learned potential PET-OMat"}, "ground_state": {"method": "r²SCAN", "program": "dft", "energy_above_hull_meV_per_atom": 15, "magnetic_order": "none"}, "notes_on_the_results": {"notes": ["The free electrons' plasma energy is 2.24 eV (1.7 along a, 2.6 along b and 2.4 along c). The plasmon is given for light polarised along b, where the crystal conducts best. That polarisation's ε₁ first rises through zero at 0.26 eV, but with an ε₂ of 97 that is too damped to count as a plasmon. The lowest zero that is sharp, or has little loss, is the plasmon at 15.13 eV.", "For light polarised along b, the ε₂ of the transitions between bands is already over 1 at 0.3 eV, the lowest energy that is looked at, so no onset is given. A clear window, in which it stays under 1 just above the plasmon, is looked for only where the plasmon lies under 5 eV.", "At 633 nm, depending on the polarisation, it reflects 57% along a, 57% along b and 61% along c, a contrast of 4 points.", "The absorption of a small sphere of it in water has no strong, clear peak between 0.5 and 5 eV, but rises to 47 μm² per μm³ by 5 eV. The sphere's plasmon needs ε₁ near −3.5 and a small ε₂.", "From 2.59 eV to 3.25 eV, ε₁ is negative for one polarisation and positive for another. But to count as hyperbolic it has to be larger in size than ε₂ in both, and no such range is 0.05 eV wide. Within that stretch it comes nearest at 3.10 eV, where ε is 6.0 + 31i along a, −1.7 + 25i along b and −6.0 + 30i along c."]}, "run_times": {"this_property": ["r²SCAN single point with independent-particle optics (8 atoms, 576 k-points, 74 empty bands, k·p interpolation between the k-points): 19 min on 16 vCPUs (AMD EPYC)."]}}